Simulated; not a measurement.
{"formula": "Pd(SO4)2", "space_group": "C2/m", "property": "effective masses", "method": {"name": "r²SCAN+rVV10 without spin–orbit coupling or phonons, as the bare bands' conductivity masses, averaged over each edge's carriers at 300 K", "program": "The DFT code and BoltzTraP2 26.3.1"}, "notes": ["A carrier's mass is the harmonic mean over directions.", "The distance to the next band is the least at one k-point, among the states within 0.1 eV of the edge.", "Values are capped at 50 mₑ. A heavier mass is only rough, and the interpolation's noise can make it far too light.", "Coordinates of k are in the reciprocal axes of the conventional cell.", "The remaining notes are on the crystal's structure and ground state.", "In our tests on compounds of Rh, Ir, Pd, Pt or Au with oxygen or a halogen, the gap in r²SCAN+rVV10 was typically 30 to 50% narrower than HSE06's, which may itself be too wide."], "caution": "Some of these results are doubtful; see the notes after them.", "values": {"electron_mass_mₑ": 3.9, "electron_masses_by_direction_mₑ": {"at 5° from c": 2.5, "at 5° from the normal to the bc plane": 3.8, "along b": 10}, "electron_density_of_states_mass_mₑ": 3.7, "effective_density_of_conduction_states_at_300_K_per_cm3": 1.8e+20, "conduction_bottom_at": "zone-boundary point k = (1, 0, −0.5)", "distance_to_the_next_conduction_band_eV": 0.3, "hole_mass_mₑ": 7.9, "hole_masses_by_direction_mₑ": {"along c": 2.8, "normal to the bc plane": "over 50", "along b": "over 50"}, "hole_density_of_states_mass_mₑ": 14, "effective_density_of_valence_states_at_300_K_per_cm3": 1.3e+21, "valence_top_at": "Γ", "distance_to_the_next_valence_band_eV": 0.28}, "structure": {"cell": {"a": 9.518, "b": 6.59, "c": 4.55, "beta": 100.8}, "sites": [["Pd", "2a", 0, 0, 0], ["S", "4i", 0.1966, 0, 0.6576], ["O", "4i", 0.1748, 0, 0.321], ["O", "4i", 0.3467, 0, 0.7636], ["O", "8j", 0.115, 0.1754, 0.7654]], "relaxed_in": "r²SCAN+rVV10", "starting_structure": "a calculated one from the Alexandria database"}, "ground_state": {"method": "r²SCAN+rVV10", "program": "dft", "energy_above_hull_meV_per_atom": 0, "magnetic_order": "none"}, "notes_on_the_results": {"notes": ["Holes, whose edge lies at Γ: 2.75 mₑ along c, 89 normal to the bc plane and 140 along b, with a harmonic mean of 7.86. Their density-of-states mass, with all bands and valleys, is 14.2 mₑ. At the edge's own wavevector, the next band lies 0.72 eV lower. Among the states within 0.1 eV of the edge, that vertical distance falls to about 0.28 eV.", "The gap of these bands, 1.58 eV, is well under HSE06's with spin–orbit coupling, 2.82, so their edges may be other states than the real ones, or have other shapes.", "The remaining notes are on the crystal's structure and ground state.", "Learned potentials relaxed some other structures of this formula and put them higher, and DFT didn't calculate them, so one may still be lower."], "on_the_method": {"known_error": "We have no test on bands as narrow as its electrons' and holes', whose masses depend strongly on the functional, and whose real carriers often hop as small polarons."}}, "run_times": {"this_property": ["r²SCAN+rVV10 single point with band energies, 4 runs (11 atoms, 64 k-points): from 7 s (bands at 116 k-points) to 14 s (bands at 320 k-points) on 16 vCPUs (AMD EPYC), summing to 47 s.", "r²SCAN+rVV10 single point with band energies (11 atoms, 64 k-points, bands at 9 k-points): 10 s on 4 vCPUs (AMD EPYC).", "BoltzTraP2, band interpolation and Boltzmann transport (11 atoms, 4 bands, 388 irreducible k-points): 12 s on 4 vCPUs (AMD EPYC).", "Together these used 14 vCPU-minutes."]}}